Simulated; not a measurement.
{"formula": "Rb4Ge(P2Se6)2", "space_group": "Pca2_1", "property": "the band gap in LAK, TASK, mTASK or HLE17, semilocal stand-ins for a hybrid", "method": {"name": "a meta-GGA made for gaps, starting from the crystal as relaxed in r²SCAN+rVV10", "program": "VASP 6.6.1", "settings": {"functional": "LAK"}, "in_general": "Each meta-GGA is self-consistent on the ground state's structure and magnetic order, without spin–orbit coupling. Against measured gaps, our mean signed errors for s–p semiconductors and for insulators over 4.5 eV were: TASK +0.1 and −0.5 eV, mTASK +0.4 and +0.5, LAK −0.2 and −2.4, HLE17 −0.3 and −1.7, and r²SCAN −0.6 and −2.5. All were low for oxides with empty d shells, and TASK averaged −0.7 in oxides and fluorides. VASP gives the levels, and our own scripts find the band edges. Any check in GPAW calls Libxc through a wrapper of our own for LAK and HLE17, and makes some of its PAW files afresh."}, "values": {"band_gap_in_LAK_in_eV": null, "excess_of_the_least_direct_gap_over_the_band_gap_in_LAK_in_eV": null}, "structure": {"cell": {"a": 14.108, "b": 7.304, "c": 24.288}, "sites": [["Rb", "4a", 0.0272, 0.2055, 0], ["Rb", "4a", 0.1218, 0.3158, 0.4004], ["Rb", "4a", 0.1632, 0.6947, 0.1292], ["Rb", "4a", 0.1789, 0.6843, 0.7735], ["Ge", "4a", 0.0829, 0.1524, 0.6938], ["P", "4a", 0.0486, 0.7529, 0.3063], ["P", "4a", 0.0981, 0.1924, 0.8422], ["P", "4a", 0.1094, 0.3597, 0.5617], ["P", "4a", 0.2139, 0.1284, 0.5757], ["Se", "4a", 0.0153, 0.7312, 0.0193], ["Se", "4a", 0.0547, 0.9685, 0.237], ["Se", "4a", 0.0598, 0.4866, 0.2687], ["Se", "4a", 0.0701, 0.4455, 0.6505], ["Se", "4a", 0.0951, 0.9327, 0.8819], ["Se", "4a", 0.1164, 0.9285, 0.6259], ["Se", "4a", 0.1347, 0.4289, 0.8898], ["Se", "4a", 0.1489, 0.8207, 0.3684], ["Se", "4a", 0.1721, 0.2138, 0.1284], ["Se", "4a", 0.1872, 0.5803, 0.5251], ["Se", "4a", 0.1975, 0.1891, 0.7648], ["Se", "4a", 0.246, 0.0159, 0.4974]], "relaxed_in": "r²SCAN+rVV10", "starting_structure": "a measured one from the Crystallography Open Database"}, "notes_on_the_results": {"notes": ["Band gap in LAK, by VASP, on the structure that r²SCAN+rVV10 gave: not settled, since VASP was stopped at our time limit for one cycle."]}, "run_times": {"this_calculation": ["VASP, LAK ground state and band-edge search, unfinished (84 atoms, 6 k-points): 3.9 h on 60 vCPUs (AMD EPYC)."]}}